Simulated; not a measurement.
{"formula": "Y3Mg2Sb3O14", "space_group": "R-3m", "property": "electronic permittivity and Born charges", "method": {"name": "HSE06 perturbation theory, with the ions held, on the structure from r²SCAN", "program": "dft", "known_error": "In our tests of HSE06 on 19 crystals without moments, the electronic permittivity was typically 2% from the measured one, and at worst 35% too low."}, "notes": ["The indices and the reflectance, at normal incidence, hold well below the gap and above the vibrations, and the polarisability is by Clausius and Mossotti's relation. A single permittivity is a mean over directions, and the single index and the reflectance follow from the mean electronic permittivity. The principal indices are listed lowest first, and the birefringence is their spread.", "Tensors have x along a and y in the plane of a and b, and a Born tensor is that of the atom at its site's listed position, with a row for each direction of the field. An element's sites are numbered in the structure's order.", "The values leave out spin–orbit coupling.", "The remaining notes are on the crystal's structure and ground state.", "The gap in r²SCAN is typically 20 to 30% too narrow, by our tests."], "caution": "Some of these results are doubtful; see the notes after them.", "structure": {"cell": {"a": 7.315, "c": 17.252}, "sites": [["Y", "9d", 0.5, 0, 0.5], ["Mg", "3a", 0, 0, 0], ["Mg", "3b", 0, 0, 0.5], ["Sb", "9e", 0.5, 0, 0], ["O", "6c", 0, 0, 0.1168], ["O", "18h", 0.136, 0.864, 0.6891], ["O", "18h", 0.146, 0.854, 0.4444]], "relaxed_in": "r²SCAN", "starting_structure": "a guess, made by putting other elements into another crystal's structure, and relaxing or resizing it with learned potentials"}, "values": {"electronic_permittivity": 3.62, "refractive_index": 1.9, "principal_refractive_indices": [1.901, 1.901, 1.904], "birefringence": 0.003, "reflectance_below_the_gap": 0.097, "electronic_polarisability_Å3_per_formula_unit": 29.6, "electronic_permittivity_tensor": [[3.61, 0, 0], [0, 3.61, 0], [0, 0, 3.62]], "born_charges_e": [{"site": "Y", "mean": 3.8, "tensor": [[3.5, 0, 0], [0, 4.08, 0.16], [0, 0.49, 3.81]]}, {"site": "Mg1", "mean": 2.33, "tensor": [[2.37, 0, 0], [0, 2.37, 0], [0, 0, 2.26]]}, {"site": "Mg2", "mean": 2.24, "tensor": [[2.3, 0, 0], [0, 2.3, 0], [0, 0, 2.12]]}, {"site": "Sb", "mean": 4.74, "tensor": [[4.81, 0, 0], [0, 5.01, 0.94], [0, 0.22, 4.4]]}, {"site": "O1", "mean": -2.37, "tensor": [[-2.55, 0, 0], [0, -2.55, 0], [0, 0, -2.02]]}, {"site": "O2", "mean": -2.17, "tensor": [[-1.99, -0.6, -0.11], [-0.6, -2.68, 0.06], [-0.16, 0.09, -1.83]]}, {"site": "O3", "mean": -2.07, "tensor": [[-1.93, -0.02, -0.09], [-0.02, -1.96, 0.05], [-0.09, 0.05, -2.33]]}]}, "ground_state": {"method": "r²SCAN", "program": "dft", "energy_above_hull_meV_per_atom": 0, "magnetic_order": "none"}, "notes_on_the_results": {"notes": ["The structure's stability wasn't tested in HSE06. In r²SCAN a vibration at Γ is imaginary, at 108i cm⁻¹."]}, "run_times": {"this_property": ["HSE06 single point (22 atoms, 2×2×2 k-mesh): 10 s on 16 vCPUs (Intel Xeon).", "HSE06 DFPT permittivity and Born charges with their ground state (22 atoms, 2×2×2 k-mesh, further k-points of its own for the field's response): 89 s on 16 vCPUs (Intel Xeon).", "Together these used 26 vCPU-minutes."]}}